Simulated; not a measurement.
{"formula": "YMg2In3", "space_group": "Cmmm", "property": "relaxed structure and formation energy", "method": {"name": "r²SCAN", "program": "dft", "known_error": "On alloys and other crystals with few anions or none in our tests, it missed measured formation enthalpies by 0.05 eV per atom and volumes by 1.5% on average. Its competing phases and elements may have used any of our builds. Put on one zero, their energies agreed within 0.13 meV per atom in nine of ten, but about one magnetic run in fifty ended in another state."}, "notes": ["A learned potential took the relaxation's first steps, and DFT finished it. No distortion of lower symmetry was looked for, except any that an order of spins or orbitals brings, so the crystal may be unstable against one.", "The hull is built from a list of measured and predicted phases of these elements, in the same method. Most of those were relaxed by a learned potential and then loosely by DFT, which in a few left the potential's cell as it was.", "In our tests the cohesive energies of 22 transition metals missed by 0.4 eV per atom on average, and a compound carries its elements' errors in proportion.", "The states at the Fermi level are averaged over about 0.1 eV.", "A label such as In1 counts that element's sites, in the structure's order.", "The formation energy is relative to hcp Y (ferromagnetic in r²SCAN, unlike the real metal; the moments lower that metal by about 40 meV per Y atom), hcp Mg and tetragonal In.", "Our list of phases has no other structure of this formula, so none was compared."], "values": {"formation_energy_eV_per_atom": -0.375, "energy_above_hull_meV_per_atom": 15, "cohesive_energy_eV_per_atom": 2.83, "band_gap_eV": 0.0, "states_at_fermi_level_per_eV_per_atom": 0.38, "unenhanced_sommerfeld_coefficient_mJ_per_K2_per_mol_of_atoms": 0.89, "density_g_per_cm3": 5.66, "volume_Å3_per_atom": 23.57, "magnetic_order": "none", "dimensions_of_bonding": 3, "is_polar": false, "nearest_neighbours_Å": {"Mg–In": 3.12, "Y–In": 3.19}, "neighbours": {"Y": "8 In (4 at 3.19 and 4 at 3.25 Å) and 4 Mg at 3.32 Å [cuboctahedron]", "Mg": "8 In (2 at 3.12, 4 at 3.19 and 2 at 3.29 Å), 2 Mg at 3.12 Å and 2 Y at 3.32 Å [cuboctahedron]", "In1": "4 Y at 3.19 Å, 4 In at 3.29 Å and 4 Mg at 3.29 Å [cuboctahedron]", "In2": "6 Mg (2 at 3.12 and 4 at 3.19 Å), 4 In (2 at 3.18 and 2 at 3.29 Å) and 2 Y at 3.25 Å [cuboctahedron]"}, "lowest_mixture_of_other_formulas": [{"formula": "YMgIn2", "space_group": "P4/mmm", "share_of_atoms": 0.444, "formation_energy_eV_per_atom": -0.517, "structure_is_from": "Alexandria"}, {"formula": "Mg2In", "space_group": "P-62m", "share_of_atoms": 0.333, "formation_energy_eV_per_atom": -0.13, "structure_is_from": "the Materials Project"}, {"formula": "YIn3", "space_group": "Pm-3m", "share_of_atoms": 0.222, "formation_energy_eV_per_atom": -0.528, "structure_is_from": "the Materials Project"}], "energy_above_that_mixture_meV_per_atom": 15}, "structure": {"cell": {"a": 4.554, "b": 13.908, "c": 4.466}, "sites": [["Y", "2a", 0, 0, 0], ["Mg", "4i", 0, 0.3265, 0], ["In", "2c", 0.5, 0, 0.5], ["In", "4j", 0, 0.1703, 0.5]], "relaxed_in": "r²SCAN", "before_relaxation": {"source": "a calculated one from the Alexandria database", "space_group": "Cmmm", "cell": {"a": 4.576, "b": 14.029, "c": 4.48}, "sites": [["Y", "2a", 0, 0, 0], ["Mg", "4i", 0, 0.328, 0], ["In", "2c", 0.5, 0, 0.5], ["In", "4j", 0, 0.1704, 0.5]]}}, "notes_on_the_results": {"notes": ["The relaxed crystal is itself among the listed phases, one from Alexandria.", "No lower state came from starting with parallel or opposed spins."]}, "run_times": {"relaxation_and_ground_state": ["The learned potential PET-MAD, first guess at the structure, which DFT may not use (6 atoms): 9 s on 4 vCPUs (Intel Xeon).", "r²SCAN single point, 9 runs: from 7 s (6 atoms, 216 k-points, light settings) to 16 s (12 atoms, 108 k-points, spin-polarised, light settings) on 4 vCPUs (AMD EPYC), summing to 1.7 min.", "r²SCAN single point, 2 runs (12 atoms, spin-polarised, light settings): 8 s (144 k-points) and 13 s (120 k-points) on 16 vCPUs (AMD EPYC).", "r²SCAN relaxation (6 atoms, 280 k-points, 4 steps): 12 s on 4 vCPUs (AMD EPYC).", "r²SCAN relaxation (6 atoms, 648 k-points, 4 steps): 12 s on 16 vCPUs (AMD EPYC).", "r²SCAN single point with band energies (6 atoms, 288 k-points, bands at 261 k-points): 6 s on 16 vCPUs (AMD EPYC).", "Together these used 19 vCPU-minutes."]}}